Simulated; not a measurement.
{"formula": "RbClO3", "space_group": "R3m", "property": "the optical frequencies, with the atoms that move in each", "method": {"name": "lattice dynamics at Γ, starting from the crystal as relaxed in HSEsol", "program": "our DFT code", "run_in": "HSEsol", "as_run": ["Our DFT code calculated the vibrations at Γ by perturbation theory in HSEsol, for the relaxed crystal."], "in_general": "The harmonic frequencies at the zone centre of the primitive cell are calculated in the ground state's own method and magnetic order, for a metal or an insulator. They leave out the longitudinal shift, anharmonicity and the rest of the zone, so they can't show that a crystal is stable. Against 15 or more crystals' measurements, r²SCAN's and HSE06's highest frequency was typically 2 or 3% off, more if soft. Our DFT code gives the force constants, or VASP the forces on displaced atoms, from which our own scripts take them. The scripts impose the crystal's symmetry and the acoustic sum rule, and find the modes."}, "notes": ["Our DFT code calculated the vibrations at Γ by perturbation theory in HSEsol, for the relaxed crystal."], "structure": {"cell": {"a": 6.017, "c": 8.191}, "sites": [["Rb", "3a", 0, 0, 0], ["Cl", "3a", 0, 0, 0.4733], ["O", "9b", 0.1309, 0.8691, 0.4046]], "relaxed_in": "HSEsol", "starting_structure": "a measured one from the Crystallography Open Database"}, "values": {"lowest_optical_vibration_at_Γ_in_cm⁻¹": 75, "highest_vibration_at_Γ_without_the_longitudinal_shift_in_cm⁻¹": 1014}, "notes_on_the_results": {"notes": ["Optical vibrations at Γ in cm⁻¹, each with the element that has the largest share of its kinetic energy: 75 (49% Rb), 96 (×2, 49% Rb), 117 (100% O), 143 (×2, 93% O), 499 (×2, 86% O), 637 (68% O), 1000 (75% O), 1014 (×2, 62% O). In a polar crystal these are the transverse frequencies.", "Each element's frequency in cm⁻¹, if one of its atoms moved in every primitive cell, all in step, with the other atoms held, as a root mean square over sites and directions: Rb 63, Cl 645 and O 556. The root mean square of all the frequencies at Γ, with the three acoustic ones as zero, is 519 cm⁻¹."]}, "run_times": {"this_calculation": ["Our DFT code, HSEsol DFPT Γ-point phonons with their ground state (5 atoms, 108 k-points): 2.4 min on 16 vCPUs (AMD EPYC)."]}}